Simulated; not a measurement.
{"formula": "Tl3CePu2S6", "space_group": "C2/m", "property": "refractive index and optical absorption", "method": {"name": "r²SCAN+rVV10 by independent particles, moved to HSE06's gap, without excitons, local fields, phonons or spin–orbit coupling", "program": "dft", "known_error": "We have no test on magnets, and in our tests on 54 other crystals with direct gaps over 1.2 eV, it missed the refractive index measured below the gap by 3% on average."}, "notes": ["Spin–orbit coupling, which is left out, splits a partly filled f shell, and may change the gap and this spectrum markedly.", "The onsets share the error of HSE06's gap. We have no test on such magnets, and in our tests on four magnetic dioxides of actinides HSE06 missed the measured gap by 0.3 eV on average.", "Coordinates of k are in the reciprocal axes of the conventional cell.", "The remaining notes are on the crystal's structure and ground state.", "r²SCAN leaves the 4f electron of trivalent Ce at the Fermi level, which can make an insulator a metal. A partly filled 4f shell has several states in r²SCAN, and a calculation can end in one that is up to 0.1 eV per atom above the lowest.", "A partly filled 5f shell has several states in r²SCAN, and a calculation can end in one that is up to 0.1 eV per atom above the lowest, with another gap and another ranking of the magnetic orders.", "r²SCAN puts the filled 5f levels of plutonium too high and the empty ones too low, so the real gap may be much wider than r²SCAN's.", "r²SCAN+rVV10 can choose the wrong magnetic order, or give one to a crystal that really has none."], "caution": "Some of these results are doubtful; see the notes after them.", "structure": {"cell": {"a": 7.14, "b": 12.47, "c": 7.749, "beta": 108.1}, "sites": [["Tl", "2a", 0, 0, 0], ["Tl", "4g", 0, 0.3337, 0], ["Ce", "2d", 0, 0.5, 0.5], ["Pu", "4h", 0, 0.1667, 0.5], ["S", "4i", 0.2283, 0, 0.7022], ["S", "8j", 0.2372, 0.331, 0.7038]], "relaxed_in": "r²SCAN+rVV10", "starting_structure": "a calculated one from the Alexandria database"}, "values": {"refractive_index_at_long_wavelengths": 2.43, "electronic_permittivity": 5.92, "refractive_index_at_589_nm": 2.57, "refractive_index_at_589_nm_by_polarisation": {"nearly perpendicular to the ab plane": 2.48, "at 4° from a": 2.59, "along b": 2.65}, "birefringence_at_long_wavelengths": 0.095, "birefringence_at_589_nm": 0.176, "abbe_number": null, "onset_of_direct_absorption_at_1_per_μm_eV": 2.35, "onset_above_band_gap_eV": 0.02, "onset_of_direct_absorption_at_10_per_μm_eV": 3.72, "direct_absorption_at_589_nm_per_μm": 0, "efficiency_of_an_ideal_solar_cell_0.5_μm_thick_by_direct_absorption_percent": 11.6}, "ground_state": {"method": "r²SCAN+rVV10", "program": "dft", "energy_above_hull_meV_per_atom": 0, "magnetic_order": "ferromagnetic", "kind_of_order_is_decided_in_this_method": false}, "notes_on_the_results": {"notes": ["Every transition is moved up by 2.13 eV, which makes the least direct gap 2.33 eV, as in HSE06. That is also its band gap.", "The transition across r²SCAN+rVV10's least direct gap, at the zone-boundary point k = (0, 0, 0.5), is forbidden or nearly so: its Kane energy 2|p|²/m is under 0.01 eV. The first transition at that point whose mean Kane energy is 1 eV or more lies 3.04 eV higher.", "Some polarisation reaches 1 per μm at 2.33 eV, and at 2.47 eV all of them do, a spread of 0.14 eV. The first polarisation lies along b and the last at 50° from c, 90° apart.", "Up to 9 eV, the mean ε₂, smoothed by 0.1 eV, has peaks of 0.50 at 2.4 eV, 0.99 at 3.2 eV and 12 at 6.6 eV.", "The mean index rises by 0.0092 from 656 to 486 nm, for an Abbe number of 172.0, which doesn't count, since the crystal absorbs at or near those wavelengths.", "Sunlight (AM1.5G) offers 8.5 mA/cm² above the band gap of 2.33 eV, of which a film 500 nm thick on a mirror, with no reflection at its front, absorbs 6.2. With only the radiative loss of a perfect absorber with that gap, a film's efficiency would be 11.6%. That is as uncertain as the absorption near the edge.", "The shift exceeds the gap that it corrects, so the strength of the absorption near the edge is uncertain. Where that absorption is strong, the index is uncertain too, even at long wavelengths. In a magnet one shift for all transitions is crude, and those within an ion's own shell, which colour many such crystals, are missing. With Tl and Pu, spin–orbit coupling could lower the edge by anything from almost nothing to about 1.2 eV, and no value from this spectrum is corrected for that. If p, d or f levels of Tl and Pu form a band edge, spin–orbit coupling mixes them, which can brighten a weak or forbidden transition, though not one that parity forbids, and can shrink the spread between polarisations. r²SCAN+rVV10 misplaces the f levels of Ce and Pu, so the transitions from or to them are unreliable.", "The remaining notes are on the crystal's structure and ground state.", "The ground state's moments on plutonium are the spins alone, without the orbital moments that spin–orbit coupling brings. The real moments on plutonium, and their order, may be quite different, or they may vanish.", "The magnetic order is undecided, since the states that were compared may fill their orbitals differently."]}, "run_times": {"this_property": ["HSE06 single point with band energies, 2 runs (12 atoms, 3×3×3 k-mesh, bands at 6 k-points, spin-polarised): 8.5 to 26 min each on 16 vCPUs (Intel Xeon).", "PBEsol+U single point, 2 runs (12 atoms, 8 k-points, spin-polarised): 26 s to 3.4 min each on 4 vCPUs (Intel Xeon).", "PBEsol+U search for the lowest filling of the orbitals (12 atoms, 8 k-points, spin-polarised, light settings): 3.0 min on 4 vCPUs (Intel Xeon).", "r²SCAN+rVV10 single point with independent-particle optics, 2 runs (12 atoms, 162 k-points, spin-polarised): 99 s (1 k-point for the optics, 52 empty bands) and 6.6 min (95 empty bands, k·p interpolation between the k-points) on 16 vCPUs (AMD EPYC).", "Together these used 12 vCPU-hours."]}}